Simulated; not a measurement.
{"formula": "Nb3Au", "space_group": "Pm-3n", "property": "optical response and colour of a metal", "method": {"name": "r²SCAN", "program": "dft", "known_error": "In our tests on 21 metals, its reflectance near 633 nm missed the measured one by 4 percentage points in the median, but by 19 to 28 in copper, TiN and AuAl₂, and in an earlier test by 38 in VN."}, "notes": ["The spectrum is that of independent particles, without local fields or spin–orbit coupling. The free electrons' damping isn't calculated, but taken as 0.1 eV. The transitions between bands are smeared by 0.1 eV, and their lifetimes, which would smooth peaks and dips, are left out.", "A reflectance is a flat surface's at normal incidence, and the colour is that of its mirror reflection in daylight. They and ε are means over polarisations. The film is free-standing and has that mean ε, and the sunlight is AM1.5G. The sphere is far smaller than the wavelength, and a value for a range is a mean over photon energy.", "r²SCAN puts the filled d bands of Au too high, so any transitions from them begin too low, in a true metal by some tenths of an eV. These are the figures of the magnetic order that is given, and can change much with that order. The plasma energy and colour can be far off if the moments are false.", "The lowest plasmon is taken as the first energy at which ε₁ rises through zero with an ε₂ under 2, or under 5 if that zero is sharp. The strongest peak of energy loss can lie far higher. Over 8 eV ε₁ often grazes zero, so the plasmon can be many eV wide, and another zero could have counted. Its energy hasn't been tested against measurement."], "caution": "The crystal's structure or ground state is in some doubt; see the notes after the results.", "values": {"unscreened_plasma_energy_of_free_electrons_eV": 3.57, "lowest_plasmon_eV": 13.66, "interband_onset_eV": null, "reflectance_percent": {"450 nm": 64, "550 nm": 64, "633 nm": 65, "650 nm": 65}, "permittivity_at_633_nm": {"ε1": -7.2, "ε2": 31}, "interband_ε2": {"0.5 eV": 122, "0.75 eV": 101, "1 eV": 59, "1.25 eV": 43, "1.5 eV": 44, "2 eV": 31, "3 eV": 17, "5 eV": 8.7}, "plasmonic_quality_−ε1/ε2_at_633_nm": 0.23, "colour_CIELAB": {"L*": 84, "a*": 0, "b*": 0, "C*": 0}, "sunlight_absorbed_by_an_opaque_piece_percent": 32, "daylight_through_a_10_nm_film_percent": 14, "absorption_of_a_small_sphere_in_water_um2_per_um3": {"400 to 700 nm": 10, "700 to 1350 nm": 3.2}, "mean_interband_ε2_from_800_to_2500_nm": 70}, "structure": {"cell": {"a": 5.218}, "sites": [["Nb", "6c", 0.25, 0, 0.5], ["Au", "2a", 0, 0, 0]], "relaxed_in": "r²SCAN", "starting_structure": "a measured one from the Crystallography Open Database"}, "ground_state": {"method": "r²SCAN", "program": "dft", "energy_above_hull_meV_per_atom": 6, "magnetic_order": "ferromagnetic", "kind_of_order_is_decided_in_this_method": false}, "notes_on_the_results": {"notes": ["The DFT code found the electrons' ground state again for the spectrum, with its own PAW datasets, at the structure that an earlier build had relaxed. Its warning of lost_moment is only that some moments ended smaller than they began. We checked that they keep the ground state's order, and roughly its sizes. The spectrum's ε₁ includes, at each photon energy, the part from the empty bands above those that are summed, and from the atoms' cores where their datasets allow that.", "With the transitions between bands, the lowest plasmon lies at 13.66 eV, where the mean ε₁ rises through zero and ε₂, with the free electrons' part, is 1.5.", "The mean ε₂ of the transitions between bands is already over 1 at 0.3 eV, the lowest energy that is looked at, so no onset is given. A clear window, in which it stays under 1 just above the plasmon, is looked for only where the plasmon lies under 5 eV.", "The absorption of a small sphere of it in water has no strong, clear peak between 0.5 and 5 eV, but rises to 57 μm² per μm³ by 5 eV. The sphere's plasmon needs ε₁ near −3.5 and a small ε₂.", "ε₁ only grazes zero at the plasmon of 13.66 eV, so a small change in ε₁ would remove that crossing. At energies just above the plasmon it stays under 0.03, and it turns negative again at 13.79 eV. Its widest positive stretch after that is from 21.21 eV to the spectrum's end, at 24.00 eV.", "The remaining notes are on the crystal's structure and ground state.", "The magnetic order is undecided, since the lowest states are too close to rank with confidence. DFT often gives a metal weak moments that the real one lacks, so this one's may not be real."]}, "run_times": {"this_property": ["r²SCAN single point with independent-particle optics (8 atoms, 686 k-points, 76 empty bands, k·p interpolation between the k-points, spin-polarised): 48 s on 16 vCPUs (Intel Xeon)."]}}